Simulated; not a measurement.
{"formula": "Ni6AlSb", "space_group": "P4/mmm", "property": "magnetic ground state among collinear orders", "method": {"name": "r²SCAN", "program": "dft", "known_error": "On metals of V to Ni other than oxides and halides in our tests, it told rightly whether a magnet has a net moment or is an antiferromagnet in 82 of 96, made strong magnets' net moments 14% too large on average, and gave moments to 13 of 22 that have no magnetic order. Its competing phases and elements may have used any of our builds. Put on one zero, their energies agreed within 0.13 meV per atom in nine of ten, but about one magnetic run in fifty ended in another state."}, "notes": ["The moments are spins alone, and a site's is that within a sphere whose radius is about 0.4 of its atom's shortest bond.", "A label such as Ni1 counts that element's sites, in the structure's order.", "The values with spin–orbit coupling rest on a further run, with no atom moved and the spins started along c. All the others leave it out.", "Plain r²SCAN's moments in the antiferromagnetic metals that we tested were about right where the measured ones are large, but 1 to 2 μB too high where those are about 2 μB or less. Plain r²SCAN also gives moments, small or large, to many metals that have no magnetic order."], "caution": "Some of these results are doubtful; see the notes after them.", "structure": {"cell": {"a": 3.614, "c": 7.193}, "sites": [["Ni", "1a", 0, 0, 0], ["Ni", "1b", 0, 0, 0.5], ["Ni", "4i", 0, 0.5, 0.2389], ["Al", "1c", 0.5, 0.5, 0], ["Sb", "1d", 0.5, 0.5, 0.5]], "relaxed_in": "r²SCAN", "starting_structure": "a calculated one, made by putting other elements into a structure from the Materials Project or the Crystallography Open Database and relaxing it with the learned potential PET-OMat"}, "values": {"magnetic_order": "antiferromagnetic", "kind_of_order_is_decided_in_this_method": false, "net_moment_μB_per_formula_unit": 0.0, "site_moments_μB": {"Ni1": [0.2, -0.2], "Ni3": [0.15, -0.15]}, "with_spin_orbit": {"sizes_of_spin_moments_μB": {"Ni": {"from": 0.0, "to": 0.21}}}, "without_it_on_the_same_k_points": {"sizes_of_spin_moments_μB": {"Ni": {"from": 0.0, "to": 0.22}}}, "list_of_orders": [{"order": "the ground state's order (spins opposed in none of the Ni1–Ni1 pairs at 3.62 Å, all at 7.18 Å and none at 7.23 Å)", "energy_meV_per_magnetic_atom": -0.2}, {"order": "parallel spins", "energy_meV_per_magnetic_atom": 0}, {"order": "spins opposed in half of the Ni1–Ni1 pairs at 3.62 Å, none at 7.18 Å and none at 7.23 Å", "energy_meV_per_magnetic_atom": 1.0}, {"order": "no moments", "energy_meV_per_magnetic_atom": 1.1}]}, "ground_state": {"method": "r²SCAN", "program": "dft", "energy_above_hull_meV_per_atom": 9}, "notes_on_the_results": {"notes": ["By their coarse meshes of k-points, the list's energies can be several meV off.", "The magnetic order is undecided, since the lowest states are too close to rank with confidence. One of them has a net moment of 0.4 μB per formula unit, and the values are for another. Spins are parallel out to 3.61 Å, and opposed in all of the Ni3–Ni3 pairs at 3.76 Å and in none at 4.28 Å. The spins form (001) layers 1.7 to 3.8 Å apart, three up and three down. DFT often gives a metal weak moments that the real one lacks, so this one's may not be real.", "This is the lowest state found from seven collinear starts. The list's distances and energies, per magnetic atom, are from rougher runs with fewer k-points, on the structure relaxed from parallel spins. With the two compared states relaxed and with the full k-points, this state lies 0.3 meV per magnetic atom below parallel spins. The atoms that count as magnetic here are 5/6 of the Ni."]}}